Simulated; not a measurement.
{"formula": "Pr2(C2O4)(HPO3)2·4H2O", "space_group": "P-1", "property": "electric field gradients and quadrupole couplings", "method": {"name": "r²SCAN", "program": "our DFT code", "known_error": "In our tests on 74 crystals, 83 quadrupole couplings of various elements lay typically 10% from the measured ones, and within 25% four times in five, though small ones can be far off."}, "notes": ["The gradients are for atoms at rest. Vzz is the tensor's principal value of largest size. A coupling is the size of eQVzz/h, for the isotope's tabulated quadrupole moment Q (Stone, IAEA, INDC(NDS)-0833, 2021). A site's number counts its element's sites in the structure's order.", "Our tests had no ²H. Where water or a CH₃, NH₃ or NH₄ group turns, a measured coupling is an average, and can be far smaller.", "Any hyperfine field from the 4f moments of Pr is left out.", "The remaining notes are on the crystal's structure and ground state.", "Pr is calculated as trivalent, with its 4f electrons held in the core, so their moment and levels are left out. Its PAW file is pslibrary's, regenerated with an added f projector that was set by agreement with VASP.", "Pr's filled 4f level can really lie above the anions' bands, and narrow the gap greatly.", "The gap in r²SCAN is usually too narrow, unless a real 4f level lies inside it."], "caution": "Some of these results are doubtful; see the notes after them.", "structure": {"cell": {"a": 6.701, "b": 7.092, "c": 7.646, "alpha": 109.89, "beta": 94.69, "gamma": 90.03}, "sites": [["Pr", "2i", 0.1325, 0.2251, 0.4363], ["H", "2i", 0.1765, 0.5188, 0.8357], ["H", "2i", 0.2885, 0.3344, 0.8706], ["H", "2i", 0.3849, 0.7144, 0.3036], ["H", "2i", 0.4413, 0.8382, 0.0603], ["H", "2i", 0.4709, 0.2383, 0.1308], ["C", "2i", 0.068, 0.9122, 0.0011], ["P", "2i", 0.3271, 0.7475, 0.483], ["O", "2i", 0.0605, 0.7621, 0.8541], ["O", "2i", 0.176, 0.9332, 0.1482], ["O", "2i", 0.1814, 0.5753, 0.4705], ["O", "2i", 0.2017, 0.9378, 0.5386], ["O", "2i", 0.2067, 0.3775, 0.7791], ["O", "2i", 0.4417, 0.2234, 1.0001], ["O", "2i", 0.4837, 0.2369, 0.3894]], "relaxed_in": "r²SCAN", "starting_structure": "a measured one from the Crystallography Open Database"}, "values": {"sites": {"Pr": {"Vzz_1e21_V_per_m2": null}, "H1": {"Vzz_1e21_V_per_m2": 3.62, "asymmetry": 0.13, "isotope": "2H", "quadrupole_coupling_size_MHz": 0.25, "highest_NQR_line_MHz": 0.196}, "H2": {"Vzz_1e21_V_per_m2": 3.24, "asymmetry": 0.14, "isotope": "2H", "quadrupole_coupling_size_MHz": 0.224, "highest_NQR_line_MHz": 0.176}, "H3": {"Vzz_1e21_V_per_m2": 1.72, "asymmetry": 0.02, "isotope": "2H", "quadrupole_coupling_size_MHz": 0.119, "highest_NQR_line_MHz": 0.09}, "H4": {"Vzz_1e21_V_per_m2": 3.95, "asymmetry": 0.14, "isotope": "2H", "quadrupole_coupling_size_MHz": 0.273, "highest_NQR_line_MHz": 0.214}, "H5": {"Vzz_1e21_V_per_m2": 3.84, "asymmetry": 0.14, "isotope": "2H", "quadrupole_coupling_size_MHz": 0.266, "highest_NQR_line_MHz": 0.209}, "C": {"Vzz_1e21_V_per_m2": 3.83, "asymmetry": 0.27}, "P": {"Vzz_1e21_V_per_m2": 2.32, "asymmetry": 0.69}, "O1": {"Vzz_1e21_V_per_m2": -11.7, "asymmetry": 0.57, "Vzz_axis": "at 88° to its shortest bond (to C)", "isotope": "17O", "quadrupole_coupling_size_MHz": 7.25, "highest_NQR_line_MHz": 2.06}, "O2": {"Vzz_1e21_V_per_m2": -12.2, "asymmetry": 0.49, "Vzz_axis": "at 87° to its shortest bond (to C)", "isotope": "17O", "quadrupole_coupling_size_MHz": 7.58, "highest_NQR_line_MHz": 2.18}, "O3": {"Vzz_1e21_V_per_m2": 7.76, "asymmetry": 0.14, "Vzz_axis": "towards a neighbouring P", "isotope": "17O", "quadrupole_coupling_size_MHz": 4.8, "highest_NQR_line_MHz": 1.44}, "O4": {"Vzz_1e21_V_per_m2": 7.62, "asymmetry": 0.25, "Vzz_axis": "towards a neighbouring P", "isotope": "17O", "quadrupole_coupling_size_MHz": 4.72, "highest_NQR_line_MHz": 1.4}, "O5": {"Vzz_1e21_V_per_m2": -13.5, "asymmetry": 0.77, "Vzz_axis": "at 89° to the line to its nearest atom, an H", "isotope": "17O", "quadrupole_coupling_size_MHz": 8.35, "highest_NQR_line_MHz": 2.29}, "O6": {"Vzz_1e21_V_per_m2": -15.4, "asymmetry": 0.72, "Vzz_axis": "at 89° to the line to its nearest atom, an H", "isotope": "17O", "quadrupole_coupling_size_MHz": 9.56, "highest_NQR_line_MHz": 2.65}, "O7": {"Vzz_1e21_V_per_m2": 7.56, "asymmetry": 0.23, "Vzz_axis": "towards a neighbouring P", "isotope": "17O", "quadrupole_coupling_size_MHz": 4.68, "highest_NQR_line_MHz": 1.39}}}, "ground_state": {"method": "r²SCAN", "program": "our DFT code", "energy_above_hull_meV_per_atom": 118, "magnetic_order_without_4f_moments": "none"}, "notes_on_the_results": {"notes": ["In 10²¹ V/m², Vzz comes out as −5.38 (asymmetry 0.86) at Pr. That isn't given as a value, since the 4f electrons are frozen as a round shell, which leaves out their own gradient.", "By Löwdin's projections, O2's p orbital along the axis of Vzz holds 1.80 electrons, and the two across it 1.50 each on average; O5's p orbital along the axis of Vzz holds 1.94 electrons, and the two across it 1.57 each on average; O6's p orbital along the axis of Vzz holds 1.97 electrons, and the two across it 1.56 each on average. These counts move charge from anions to cations, so they compare only between sites with like neighbours, and to about 0.03 electron. In our tests such counts followed large changes of a gradient, but not always those of about 10%.", "Where the asymmetry is near 1, Vzz's sign and axis say little."]}, "run_times": {"this_property": ["Our DFT code, r²SCAN single point with electric field gradients (30 atoms, 120 k-points): 14 s on 16 vCPUs (AMD EPYC).", "Our DFT code, r²SCAN single point (30 atoms, 120 k-points): 21 s on 16 vCPUs (AMD EPYC).", "Together these used 9.3 vCPU-minutes."]}}